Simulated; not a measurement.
{"formula": "Ni3Cu", "space_group": "P4/mmm", "property": "altermagnetism and spin splitting", "method": {"name": "r²SCAN", "program": "dft", "known_error": "Its classing of a given order agreed with a second analysis for all 137 antiferromagnets in our tests, so it is as sure as the calculated order and structure."}, "notes": ["These values belong to the calculated collinear order, which may well not be the real one, and another order would have others.", "The remaining notes are on the crystal's structure and ground state.", "r²SCAN can give a metal moments that are too large, or that the real one lacks, and can choose the wrong order."], "caution": "The crystal's structure or ground state is in some doubt; see the notes after the results.", "structure": {"cell": {"a": 2.475, "c": 7.004}, "sites": [["Ni", "1a", 0, 0, 0], ["Ni", "2h", 0.5, 0.5, 0.2427], ["Cu", "1b", 0, 0, 0.5]], "relaxed_in": "r²SCAN", "starting_structure": "a calculated one from the Alexandria database"}, "values": {"is_altermagnet": false, "largest_spin_moment_within_a_sphere_μB": 0.82}, "ground_state": {"method": "r²SCAN", "program": "dft", "energy_above_hull_meV_per_atom": 32, "magnetic_order": "antiferromagnetic", "kind_of_order_is_decided_in_this_method": false}, "notes_on_the_results": {"notes": ["In the calculated order, spins are parallel out to 3.50 Å, and opposed in all of the Ni2–Ni2 pairs at 3.60 Å and in none at 4.21 Å. An element's sites are numbered as they come in the structure. The real crystal's pattern can be another.", "It isn't an altermagnet, since a translation takes one spin's atoms to the other's, which makes the two spins' bands the same at every k-point. None of the orders that were searched is one.", "The remaining notes are on the crystal's structure and ground state.", "Another structure of this formula, one from Alexandria in space group R-3m, lies 6 meV per atom below the crystal.", "The magnetic order is undecided, since the lowest states are too close to rank with confidence."]}}